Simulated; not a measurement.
{"formula": "RaIr2O6", "space_group": "P-31m", "property": "band gap", "method": {"name": "HSE06, without phonons or spin–orbit coupling", "program": "dft", "known_error": "In our one test on a magnet of a 4d or 5d metal HSE06's gap was about 2 eV wider than the measured one, and in 44 magnetic insulators of 3d metals it missed by 0.7 eV on average."}, "notes": ["HSE06's band edges were sought on its k-mesh, at points where the ground state's bands lie at or near their edges, and where its own levels pointed to a narrower gap. So a place that symmetry doesn't fix is usually taken from those bands, and is only rough.", "HSE06 with spin–orbit coupling isn't set up here for magnets.", "Spin–orbit coupling, which is left out, may change this gap.", "An atomic sphere holds only a third to three quarters of a 4d or 5d ion's spin.", "Coordinates of k are in the reciprocal axes of the conventional cell.", "The remaining notes are on the crystal's structure and ground state.", "Nearly all the compounds of Ra from which the hull is built are copies of like elements' compounds, so a missing competing phase is likelier than usual.", "r²SCAN can choose the wrong magnetic order, or give one to a crystal that really has none."], "caution": "Some of these results are doubtful; see the notes after them.", "structure": {"cell": {"a": 5.326, "c": 5.734}, "sites": [["Ra", "1a", 0, 0, 0], ["Ir", "2d", "1/3", "2/3", 0.5], ["O", "6k", 0.3975, 0, 0.3118]], "relaxed_in": "r²SCAN", "starting_structure": "a guess, made by putting other elements into another crystal's structure, with its cell estimated from like compounds, by learned potentials and a fit to DFT's volumes"}, "values": {"band_gap_eV": 1.44, "gap_type": "indirect", "valence_top_at": "near k = (0.66, −0.32, 0.06)", "conduction_bottom_at": "near k = (0, 0, 0.25)", "least_direct_gap_eV": 1.56, "least_direct_gap_at": "near k = (0, 0, 0.39)", "band_gap_with_spin_orbit_eV": null, "sizes_of_the_largest_moments_within_atomic_spheres_μB": {"Ir": 0.71}}, "ground_state": {"method": "r²SCAN", "program": "dft", "energy_above_hull_meV_per_atom": 0, "band_gap_eV": 0.13, "band_gap_with_spin_orbit_eV": 0.0, "magnetic_order": "antiferromagnetic"}, "notes_on_the_results": {"notes": ["HSE06 can hold up moments and open a false gap in a compound of a 4d or 5d metal that is really a metal, as many ruthenates and molybdates are.", "The remaining notes are on the crystal's structure and ground state.", "The moments vanish in a run with spin–orbit coupling, so the magnetic order that is given may exist only without it."]}, "run_times": {"this_property": ["HSE06 single point with band energies, 2 runs (9 atoms, 4×4×4 k-mesh, spin-polarised): 76 s (bands at 5 k-points) and 1.8 min (bands at 4 k-points) on 16 vCPUs (Intel Xeon)."]}}